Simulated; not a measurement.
{"formula": "Ba6IrCu", "space_group": "R-3", "property": "electric field gradients and quadrupole couplings", "method": {"name": "r²SCAN", "program": "dft", "known_error": "In our tests on 74 crystals, none a known magnet or with a U, 83 quadrupole couplings lay typically 10% from the measured ones, but small ones can be far off, and in four salts with nearly degenerate d orbitals Fe's Mössbauer splittings were mostly 1.6 to 3 times too large."}, "notes": ["Spin–orbit coupling is left out, which can move the gradients at and beside Ir. In our tests it moved some heavy elements' by next to nothing, and Bi's in Bi₂Se₃ by over half.", "The gradients are those of the magnetic state, whose order, uneven filling of the orbitals or slight distortion can give a site a gradient or an asymmetry that the structure's symmetry forbids."], "caution": "Some of these results are doubtful; see the notes after them.", "values": {"sites": null}, "structure": {"cell": {"a": 7.87, "c": 22.519}, "sites": [["Ba", "18f", 0.0071, 0.3189, 0.0795], ["Ir", "3a", 0, 0, 0], ["Cu", "3b", 0, 0, 0.5]], "relaxed_in": "r²SCAN", "starting_structure": "a calculated one from the Alexandria database"}, "ground_state": {"method": "r²SCAN", "program": "dft", "energy_above_hull_meV_per_atom": 50, "magnetic_order": "ferromagnetic", "kind_of_order_is_decided_in_this_method": false}, "notes_on_the_results": {"notes": ["The gradients are for atoms at rest. Vzz is the tensor's principal value of largest size, in 10²¹ V/m², and η its asymmetry. C_Q is the size of eQVzz/h, for ¹⁹¹Ir, which has spin 3/2 and Q = +816 mb (Stone, IAEA, INDC(NDS)-0833, 2021). None is given as a value, since a gradient at Ir didn't settle.", "The gradient at Ir didn't settle, since its Vzz of about −0.02 changes by 0.09 on a coarser mesh of k-points.", "Vzz at other sites: Ba −6.40, Cu +0.24.", "At another element's site that isn't called unsure, a coarser mesh of k-points may change the gradient by up to a quarter, or by 0.04 × 10²¹ V/m² where it is small.", "The remaining notes are on the crystal's structure and ground state.", "The magnetic order is undecided, since no order with opposed spins was tried. DFT often gives a metal weak moments that the real one lacks, so this one's may not be real."]}, "run_times": {"this_property": ["r²SCAN single point with electric field gradients, 2 runs (8 atoms, spin-polarised, 800 eV cutoff): 4.0 min (448 k-points) and 11 min (11×11×11 k-mesh) on 16 vCPUs (AMD EPYC)."]}}